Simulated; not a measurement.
{"formula": "NaLiSi2O5·2H2O", "space_group": "C2/c", "property": "lattice thermal conductivity", "of": {"temperature_K": 300}, "method": {"name": "the phonons' Boltzmann equation with three-phonon, four-phonon and isotope scattering, and wave-like tunnelling between branches, on forces from r²SCAN", "program": "The DFT code, phono3py 4.13 and FourPhonon 1.3, with our own scripts for the force constants", "known_error": "In our tests near 300 K, some in PBEsol, crystals that were too anharmonic for this method or had imaginary modes came out at 0.3 to 4 times the measured value."}, "notes": ["An element's sites are numbered in the order in which the structure lists them.", "Wavevectors q are in the reciprocal axes of the conventional cell.", "The remaining notes are on the crystal's structure and ground state.", "The gap in r²SCAN is typically 20 to 30% too narrow, by our tests."], "caution": "Some of these results are doubtful; see the notes after them.", "structure": {"cell": {"a": 14.35, "b": 8.283, "c": 5.031, "beta": 97.24}, "sites": [["Na", "4e", 0, 0.6416, 0.25], ["Li", "4e", 0, 0.0079, 0.25], ["H", "8f", 0.0847, 0.3051, 0.2692], ["H", "8f", 0.1566, 0.3967, 0.4733], ["Si", "8f", 0.1862, 0.0977, 0.0606], ["O", "4c", 0.25, 0.25, 0], ["O", "8f", 0.0761, 0.1299, 0.0131], ["O", "8f", 0.0905, 0.3916, 0.4021], ["O", "8f", 0.2199, 0.0498, 0.3754]], "relaxed_in": "r²SCAN", "starting_structure": "a measured one from the Crystallography Open Database"}, "values": {"conductivity_W_per_m_K": null}, "ground_state": {"method": "r²SCAN", "program": "dft", "energy_above_hull_meV_per_atom": 0, "magnetic_order": "none"}, "notes_on_the_results": {"notes": ["The conductivity isn't settled, since the calculation gives its phonons a mean width of 8.2% of their frequencies, which is too wide for the method, whose limit is 8%. That width may be the method's error, since the crystal has stiff bonds, with phonons up to 3629 cm⁻¹, and where such bonds swing, as in a molecular ion, this method can overstate four-phonon scattering. Without four-phonon scattering, whose calculated rates are unsure once they are so high, the mean width would be 2.4%. The fitted force constants give no imaginary phonon.", "The solution itself came to 2.73 W/(m K), as a mean over directions. That and the figures below may be far off, and count as no values. In our tests, crystals that were too anharmonic mostly came out at 0.4 to 0.9 times their measured conductivities, but CuI at 4 times. The force constants were fitted to the forces in 70 randomly displaced supercells, with Born charges found by perturbation theory with r²SCAN.", "By direction, the solution came to 2.76 W/(m K) along a, 2.36 along b and 3.09 along c.", "The heat capacity is 2.44 MJ/(m³ K). In displacements as large as classical thermal motion's, the cubic forces are 17% of the harmonic ones. The strongest bonds set that figure, which says little of a loosely held atom. Over all the modes, most of which carry little heat, the phonons' widths are on average 8.2% of their frequencies, and would be 2.4% without four-phonon scattering. Four-phonon collisions make 22% of the scattering of those that carry the heat.", "Half of the heat is carried by phonons below 75 cm⁻¹, and nine tenths below 300, in a spectrum that reaches 3629 and whose widest gap runs from 1677 to 3493. Half is carried by free paths of over 7.8 nm, in modes that hold 0.95% of the heat capacity. Half is carried by phonons that are faster than 3.1 km/s, and half by those that live longer than 2.5 ps. These medians follow whichever modes still carry the heat, so more scattering can raise them.", "By frequency, in steps of 50 cm⁻¹ from zero, the shares of the heat are 25, 40, 11, 6, 4, 3, 3 and 3%, with 5% above 400. By branch, counted from the lowest at each wavevector, the first 6 carry 22, 28, 15, 3, 3 and 1%, and the other 84 together 29%.", "These are the 8 modes with the largest shares of the heat on this mesh of 210 wavevectors, each with its number of equivalent wavevectors, its frequency, speed and lifetime, and their joint share: branch 2 at q = (1/3, 0, 0), ×2, 32 cm⁻¹, 4.0 km/s, 27 ps, 5.1%; branch 3 at q = (1/3, 0, 0), ×2, 56 cm⁻¹, 6.6 km/s, 8.5 ps, 4.4%; branch 1 at q = (0, 0, 1/7), ×2, 38 cm⁻¹, 4.0 km/s, 13 ps, 3.4%; branch 2 at q = (0, 1/5, 0), ×2, 40 cm⁻¹, 4.8 km/s, 9.2 ps, 2.6%; branch 2 at q = (0, 1/5, 1/7), ×4, 52 cm⁻¹, 4.1 km/s, 6.4 ps, 2.5%; branch 1 at q = (1/3, 1/5, 0), ×4, 40 cm⁻¹, 3.5 km/s, 9.7 ps, 2.5%; branch 2 at q = (1/3, 1/5, 0), ×4, 47 cm⁻¹, 4.1 km/s, 6.9 ps, 2.5%; branch 3 at q = (0, 1/5, 0), ×2, 50 cm⁻¹, 5.9 km/s, 5.5 ps, 2.4%. The modes nearest Γ also stand for the longer waves that the mesh misses, so their shares, and those of the lowest frequencies, depend on the mesh. The four-phonon rates are sampled at random, so the lifetime and share of a mode that is scattered mostly that way can be far off.", "It would be 25% higher without four-phonon scattering, the same with one isotope of each element, and the same by relaxation times, which treat every collision as resisting the flow. Tunnelling between modes gives 33% of it, or 0.90 W/(m K), which is left out of the shares of the heat above. Our own correction for the longest sound waves, which phono3py's mesh samples poorly, gives 11% of the conductivity. In grains of 100 nm, whose walls scatter every phonon, it is 2.43 W/(m K), or 89% as much. That includes 0.90 W/(m K) of tunnelling, which was calculated again with the walls' scattering added to the modes' widths. Of the heat in those grains, tunnelling aside, half is carried below 80 cm⁻¹ and nine tenths below 333, and the lowest three branches carry 58%. With tunnelling, the conductivity within such a grain is 2.35 W/(m K) along a, 2.12 along b and 2.82 along c. Tunnelling isn't calculated again for the mean values without four-phonon scattering and with one isotope of each element, but is held at 0.90 W/(m K).", "By the fitted force constants, the lowest optical mode at Γ is 76 cm⁻¹, with 77% of its kinetic energy on O (45% on O1 and 23% on O2) and 13% on Si; and the lowest mode of the waves that double the cell, at the zone-boundary point q = (1, 0, 0), is 51 cm⁻¹, moving the atoms mostly along b, with 65% of its kinetic energy on O (29% on O1 and 26% on O4) and 34% on Si. A mode can be low because its atoms are heavy, so these shares needn't show which atom is held most loosely.", "At 300 K its phonons are strongly damped. Heat then also shifts their frequencies, which is left out, and can change the value by a third or more. The widths and the four-phonon share may be too high, and the conductivity too low, since the crystal has stiff bonds, with phonons up to 3629 cm⁻¹, and where such bonds swing, as in a molecular ion, this method can overstate four-phonon scattering. Hydrogen's zero-point motion is large, and its effect on the force constants is left out. In our test, r²SCAN gave LiH 1.5 times its measured conductivity, and NaH 3 times a pressed pellet's.", "A separate calculation of its harmonic spectrum, by frozen waves, found no imaginary mode at its own wavevectors."]}, "run_times": {"this_property": ["Drawing of randomly displaced supercells: 3 s on 4 vCPUs (AMD EPYC).", "r²SCAN single point, 74 runs: from 6 s (90 atoms, 4 k-points) to 23 s (150 atoms, 2×2×2 k-mesh) on 16 vCPUs (AMD EPYC), summing to 13 min.", "r²SCAN DFPT permittivity and Born charges with their ground state (30 atoms, 36 k-points, further k-points of its own for the field's response): 19 s on 16 vCPUs (AMD EPYC).", "phono3py and FourPhonon, phonon Boltzmann transport with three-phonon scattering and randomly sampled four-phonon processes, after a fit of force constants to given forces (30 atoms, 210 three-phonon q-points): 11 min on 16 vCPUs (AMD EPYC).", "Together these used 6.4 vCPU-hours."]}}